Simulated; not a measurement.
{"formula": "Yb2YTaO7", "space_group": "Cmcm", "property": "orbital make-up of the electronic states", "method": {"name": "r²SCAN, with Löwdin's projections of the states", "program": "our DFT code", "known_error": "In our tests on 61 crystals, our DFT code and VASP agreed within 0.05 eV on a centre and 1 point on a share nine times in ten, but another choice of orbitals often changes a share by 10 to 60% of itself, and typically moves a centre by 0.1 eV, or by 0.3 for an early metal's d and 0.7 for a metal's p."}, "notes": ["Our DFT code projects the states on free atoms' orbitals, made orthogonal by Löwdin's method, and our own script averages over energy, so counts and shares are approximate.", "A shell's centre is the mean energy of the middle 80% of its filled states, over all its element's atoms, and its marks are the means around their 10% and 90% points. Its count includes its share of the bonds, so a formally empty shell has one too.", "What a shell has below the lowest energy that is counted, as in the 2s bands of N, O and F, is left out, so its count can be short.", "Energies are from the valence-band top, and states are counted down to −12 eV. A shell may have gaps between its marks, so its centre is a mean and needn't be a level. Weight in a distant band can pull a mark far out, and the centre too.", "The shares of the highest filled and the lowest empty state are means over any states that are degenerate with them. Those within 0.3 eV can differ, since a flatter band nearby can outweigh that state.", "The rest of the states lies in shells that aren't named, such as most elements' outer s, or in no orbital, as between the atoms. Most metals' empty p shells aren't projected on, so their neighbours' counts and shares take in part of that weight.", "The d shells of Yb and Y are wide enough to take in part of the neighbours' states, so their weight in the filled states can be too high.", "These states are calculated without spin–orbit coupling, which would split Ta 5d and Yb 4f.", "The remaining notes are on the crystal's structure and ground state.", "r²SCAN binds trivalent Yb too weakly, by about 0.6 eV for each Yb atom beyond its usual error, and divalent YbCl₂ by 0.4, in our tests against measurement. It also puts Yb's filled 4f levels too high, which narrows the gap of a compound of divalent Yb or closes it.", "Beside the open 4f shell of trivalent Ce, Eu or Yb, the gap in r²SCAN usually opens at the 4f levels, and was 4 to 8 times too narrow in our tests on five oxides.", "With spin–orbit coupling a gap in r²SCAN is usually too narrow, so it needn't be nearer the real one than the gap without.", "r²SCAN can choose the wrong magnetic order, or give one to a crystal that really has none."], "caution": "The crystal's structure or ground state is in some doubt; see the notes after the results.", "structure": {"cell": {"a": 7.3, "b": 10.392, "c": 7.432}, "sites": [["Yb", "8g", 0.2335, 0.2663, 0.25], ["Y", "4a", 0, 0, 0], ["Ta", "4b", 0, 0.5, 0], ["O", "4c", 0, 0.1402, 0.25], ["O", "4c", 0, 0.4322, 0.25], ["O", "4c", 0, 0.8689, 0.25], ["O", "16h", 0.1996, 0.3746, 0.533]], "relaxed_in": "r²SCAN", "starting_structure": "a guess, made by putting other elements into another crystal's structure, and relaxing or resizing it with learned potentials"}, "values": {"filled_shells": {"Yb 5d": {"electrons_per_atom": 1.1, "centre_eV": -3.38, "lower_mark_eV": -5.0, "upper_mark_eV": -1.7}, "Yb 4f": {"electrons_per_atom": 13.1, "centre_eV": -1.4, "lower_mark_eV": -2.6, "upper_mark_eV": -0.4}, "Y 4d": {"electrons_per_atom": 1.1, "centre_eV": -3.02, "lower_mark_eV": -4.4, "upper_mark_eV": -1.4}, "Ta 5d": {"electrons_per_atom": 2.3, "centre_eV": -4.65, "lower_mark_eV": -5.9, "upper_mark_eV": -2.6}, "O 2p": {"electrons_per_atom": 4.9, "centre_eV": -2.8, "lower_mark_eV": -4.9, "upper_mark_eV": -1.1}}, "shares_within_0.3_eV_of_the_valence_band_top_percent": {"Yb 4f": 74, "O 2p": 23, "Yb 5d": 1, "the rest": 1}, "shares_within_0.3_eV_of_the_conduction_band_bottom_percent": {"Yb 4f": 89, "O 2p": 9, "Yb 5d": 1, "the rest": 1}, "shares_of_the_highest_filled_state_percent": {"Yb 4f": 55, "O 2p": 43, "the rest": 1}, "shares_of_the_lowest_empty_state_percent": {"Yb 4f": 91, "O 2p": 6, "Yb 5d": 1, "the rest": 1}}, "ground_state": {"method": "r²SCAN", "program": "our DFT code", "energy_above_hull_meV_per_atom": 0, "magnetic_order": "antiferromagnetic", "kind_of_order_is_decided_in_this_method": false}, "notes_on_the_results": {"notes": ["The remaining notes are on the crystal's structure and ground state.", "The magnetic order is undecided, since the lowest states are too close to rank with confidence.", "The gap depends on the order: in r²SCAN and on the same k-points, another state, with a net moment of 1.0 μB per formula unit, has a gap that is 0.13 eV narrower."]}, "run_times": {"this_property": ["Our DFT code, r²SCAN single point with density of states (22 atoms, 100 k-points, 800-point k-mesh for the density of states, spin-polarised): 5.4 min on 16 vCPUs (Intel Xeon)."]}}